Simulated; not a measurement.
{"step": "Ir(CH2CHCH2)(CO)3* → Ir(CH2CHCH)(CO)3* + H*", "covered_by": "H*, 10 in the cell, or 5.5 a nm²", "face": "Ir(211)", "about": "Part of a network of reactions for the thermal atomic layer deposition of Ir on itself. The slab was cut from the crystal at rev-vdW-DF2's lattice (a = 3.859 Å), and is 8.5 Å thick, with its lowest 50% of atoms held. It has (111) terraces three atoms wide, between (100) steps. In rev-vdW-DF2's tests of this slab with Cl, CO and an adatom, a finer k-mesh than the energies' moved an energy of adsorption by up to 0.008 eV (0.4%), a wider cell (where the site was the same) by 0.009 eV (0.5%), and more held layers by 0.02 eV (1.2%), where the percentages are of those energies' mean size.", "method": "Plane-wave PAW DFT in our DFT code. rev-vdW-DF2 made the structures and vibrations, from starts that learned potentials proposed, and r²SCAN+rVV10, optB88-vdW and RPBE are single points on those structures. optB88-vdW is close kin to rev-vdW-DF2, so their agreement shows little. RPBE has no dispersion, so it binds large fragments too weakly, to the slab and to each other. A star marks what is adsorbed. Energies are electronic, with no zero-point energy unless they say so. PET-MAD ran with D3 dispersion. The slab is Ir120, with its lowest 60 atoms held, in a cell of 1.82 nm² by 27.5 Å, with a dipole correction. Its k-mesh is 2×2 shifted for structures and 2×2 shifted for energies, which are extrapolated from a Gaussian smearing of 0.2 eV. Each energy had a search for lower electronic states. rev-vdW-DF2's also tested for a magnet, and the other methods have spin only where it found one. In a bond or a structure the slab's atoms are marked (s) and the layer's (l), and z is from the slab's highest atom under the layer alone. Atoms count as bonded within 1.22 times the sum of their covalent radii plus 0.1 Å, and hollows of different stacking aren't told apart. Wavenumbers are with the slab held still, so by the reduced mass the stretch of a bond to one of its atoms is too low, by up to about half where that atom is much the lighter. The layer is held still too, so the stretch of a heavy atom's bond to one of its light atoms can be several times too low. The layer's copies are spectators, and whatever the equation names is added to them. Every structure has that same count, which stay whole on the slab but are arranged anew, and its energy is taken against the layer alone, as its own search arranged it, which needn't be the lowest way. What is added can squeeze the spectators into the rest of a small cell, which can cost more than on a wide face at this coverage. Only a metal atom that is added, bare or in a complex, may bond to spectators, and not if one of its ligands is their like. Any other bond to one counts as another species, and so as another step. Whether such a layer would form, or last at a process's temperature, isn't tested here. Each reactant and product is at its lowest found, in a cell of its own with the whole layer. But Ir(CH2CHCH2)(CO)3* was sought by landing the free molecule, so a lower form may lie behind a barrier. A path may pass through such a form, and the values still count from the given one.", "the_layer_alone_in_rev-vdW-DF2": {"copies_by_their_bonds": {"H to 2 Ir": 10}}, "search": "The learned potential PET-MAD began 18 scans and 40 guesses with the bonds half made, tried tops in 112 further arrangements of the spectators, and refined the lowest. DFT tried 3 of its lowest paths, and a lower one may exist. Moves between sites, of the spectators too, are taken to be faster than the step.", "known_errors": ["Against 15 barriers of small molecules on Ru, Rh, Ir and NiAl, derived from measurements (three are those of functionals that match molecular beams, one of them RPBE), the mean absolute error was 0.41 eV (46% of the mean size) in rev-vdW-DF2, 0.50 (55%) in r²SCAN+rVV10, 0.35 (39%) in optB88-vdW and 0.16 (18%) in RPBE. On average rev-vdW-DF2 put the 7 from the gas 0.56 eV (77%) too low, the 5 splittings on the surface 0.29 eV (31%) too low and the 3 recombinations 0.28 eV (22%) too high. In rev-vdW-DF2, 29 differences between them of over 0.2 eV (0.87 on average) were 58% off, and 86% had the right sign. So rev-vdW-DF2 missed our pass mark (0.2 eV and 25%, with differences under 50% off and 85% right in sign). RPBE met it. Trends between faces are barely tested. No measured case had a halogen, a precursor or a large ligand, or was on Mo or a silicide.", "In all 26 whole reactions that were checked against tabulated enthalpies (of metal halides, carbonyls and RuO₄), all four methods put the way from the gaseous precursor to the film too far uphill, by a mean 1.6 to 1.9 eV a molecule (47% to 57% of the mean size). Their spread doesn't show this error, and how it's shared among the steps is unknown.", "That check is of clean faces. Among spectators only two values were checked, water's binding among O on Ru and CO's barrier to burning among O on Rh (with 0.44 of a layer, against the measured 0.5), and the mean absolute error was 0.18 eV (20% of the mean size) in rev-vdW-DF2, 0.33 (37%) in r²SCAN+rVV10, 0.18 (21%) in optB88-vdW and 0.27 (30%) in RPBE. These are too few for a pass.", "A lower arrangement may exist. A fragment that is no step's reactant has seldom had such a start.", "Of 161 random states and tops on covered faces, a search twice as long from another seed found one lower by over 0.1 eV for 29 (18%), by 1.12 eV at most, and only a higher one for 25. It found one for 1 of the 2 that had none.", "In 14 random cases with no spin in the narrower cells, VASP's r²SCAN+rVV10 gave the saddles' heights over their two ends within 0.008 eV of this program's on average (1.0% of their mean size), and 0.04 eV at worst."], "outcome": "The top is a saddle that was converged on DFT's forces, with a negative curvature along its mode. DFT relaxations from its two sides gave the structures before and after it. Those could stop at 0.05 eV/Å, so either may be a shelf and no true minimum.", "top_above_the_reactants_eV": {"covered": {"rev-vdW-DF2": 0.71, "r²SCAN+rVV10": 0.62, "optB88-vdW": 0.8, "RPBE": 0.75, "range": "0.18 eV, 25% of their mean size (0.18 eV without RPBE)"}}, "top_above_the_free_molecule_eV": {"covered": {"rev-vdW-DF2": -2.4, "r²SCAN+rVV10": -3.08, "optB88-vdW": -2.2, "RPBE": -0.36, "range": "2.72 eV, 135% of their mean size (0.88 eV without RPBE)", "signs": "agree"}}, "entrance": "PET-MAD pressed the molecule through the layer onto the slab and lifted it off in several ways, and DFT relaxed only the highest point of the lowest one or two, with the height of its centre held and springs that keep its bonds from stretching far, which can raise it. A point whose layer then moved by over 0.8 Å is passed over, so the easiest way in may be lower. It lay 3.6 Å from the slab, and at -0.34 eV against the free molecule in rev-vdW-DF2. So no clear barrier over the gas was seen, but the potential may hide one further in.", "rates": {"about": "By transition-state theory, at kT/h over the highest in free energy of the top and the two sides, with no tunnelling, diffusion or count of equivalent paths. Where two fragments meet, a constant is per site, and is to be multiplied by both coverages. The adsorbate's atoms vibrate harmonically on a rigid slab, with imaginary modes and those under 50 cm⁻¹ raised to that, which understates the entropy of what is loosely bound. They leave out the layer's own vibrations and the entropy of its arrangements. The products apart have no energy here, so no rise to them is counted.", "°C": [200, 300, 400], "forward": {"rev-vdW-DF2_zero_point_change_to_the_top_eV": -0.12, "rev-vdW-DF2_prefactor_over_the_top_at_300_°C_per_s": "5.0e+12", "log10_rate_constant_per_s": {"rev-vdW-DF2": [6.4, 7.5, 8.4], "r²SCAN+rVV10": [7.3, 8.3, 9.0], "optB88-vdW": [5.4, 6.8, 7.7], "RPBE": [6.0, 7.2, 8.0], "range": [1.9, 1.5, 1.3], "range_without_RPBE": [1.9, 1.5, 1.3]}}, "from_the_gas": {"about": "Of an ideal gas that is trapped at every collision, and then either leaves or takes this step, on 15 sites a nm². It assumes a free way to where the path begins, which may be a ready hole in the layer, so the real chance may be orders of magnitude lower.", "collisions_per_site_and_s_at_10_Pa": [4500.0, 4100.0, 3800.0], "log10_chance_per_collision_if_the_way_in_is_free": {"rev-vdW-DF2": [0.0, 0.0, 0.0], "r²SCAN+rVV10": [0.0, 0.0, 0.0], "optB88-vdW": [0.0, 0.0, 0.0], "RPBE": [-1.8, -2.6, -3.1], "range": [1.8, 2.6, 3.1], "range_without_RPBE": [0.0, 0.0, 0.0]}}}, "in_rev-vdW-DF2": {"apart": {"Ir(CH2CHCH2)(CO)3*": "Ir to 3 Ir; C to 1 Ir (×4)", "H*": "H to 2 Ir"}, "along_the_path": {"before": {"eV_against_the_top_on_the_structures_mesh": -0.71, "parting_C2–H3_Å": 1.1, "bonded": "Ir to 3 Ir; C to 1 Ir (×4)"}, "top": {"eV_against_the_top_on_the_structures_mesh": 0.0, "parting_C2–H3_Å": 1.51, "bonded": "Ir to 3 Ir; C to 2 Ir; H to 1 Ir; C to 1 Ir (×3)"}, "after": {"eV_against_the_top_on_the_structures_mesh": -0.68, "parting_C2–H3_Å": 2.67, "bonded": "Ir to 3 Ir; C to 2 Ir; H to 2 Ir; C to 1 Ir (×3)"}}, "at_the_top": {"bonds_to_the_slab_Å": {"Ir1–Ir(s)": [2.7, 2.71, 2.9], "C2–Ir(s)": [2.08, 2.15], "H3–Ir(s)": [1.65], "C5–Ir(s)": [2.21], "C10–Ir(s)": [1.93], "C14–Ir(s)": [2.01]}, "own_bonds_Å": {"C2–C5": 1.43, "Ir1–C7": 2.12, "C5–C7": 1.48, "Ir1–C10": 2.31, "C10–O11": 1.17, "Ir1–C12": 1.87, "C12–O13": 1.16, "Ir1–C14": 2.0, "C14–O15": 1.19}, "bader_charge_e": -0.3, "bader_charges_e": {"Ir1": 0.45, "C2": -0.24, "C5": -0.06, "C7": -0.08, "C10": 0.85, "O11": -1.08, "C12": 0.96, "O13": -1.09, "C14": 0.82, "O15": -1.09}, "work_function_eV": {"the_layer_alone": 5.71, "with_it": 5.48}, "wavenumbers_cm-1": "802i 27 38 54 59 69 78 112 146 172 203 225 284 302 364 403 412 426 437 445 461 493 521 544 563 617 686 780 820 874 977 1067 1083 1138 1175 1344 1415 1764 1846 1949 2002 2972 2986 3002 3033", "to_the_nearest_spectators_Å": ["H3–H(l) 2.05", "O11–H(l) 2.51", "C14–H(l) 2.65"], "structure_Å": "Ir1 0.00 0.00 2.11; C2 0.58 3.03 1.68; H3 1.27 4.34 1.38; H4 -0.27 3.02 2.38; C5 1.70 2.19 1.98; H6 2.72 2.46 1.67; C7 1.50 1.17 3.04; H8 1.13 1.60 3.98; H9 2.39 0.56 3.23; C10 -2.13 -0.10 1.23; O11 -3.06 0.00 1.93; C12 -0.76 -0.35 3.78; O13 -1.20 -0.58 4.83; C14 1.17 -1.62 1.99; O15 1.57 -2.42 2.77; Ir(s) -1.27 -0.21 -0.49; Ir(s) 1.29 -1.16 0.03; Ir(s) 0.75 1.61 0.07; Ir(s) 0.25 4.33 0.08; H(l) -0.30 5.64 1.19; H(l) -5.20 -1.02 1.09; H(l) 3.03 -0.83 0.28"}}, "doubts": ["Some of these results are doubtful; see the notes after them."], "notes_on_the_results": {"doubts": ["In rev-vdW-DF2 4 of 7 starts of Ir(CH2CHCH2)(CO)3* didn't stay as they were. The lowest of those became Ir(CH2CHCH2)(CO)2* + CO*, 0.32 eV below the given state, which may be short-lived.", "On PET-MAD 21 of 56 starts of Ir(CH2CHCH2)(CO)3* broke up, so it may split where it reaches the slab, as most of those starts put it in a ready hole in the layer. Its state is only the lowest that stayed whole.", "In rev-vdW-DF2 2 of 6 starts of Ir(CH2CHCH2)(CO)3* on the clean face didn't stay as they were. The lowest of those became Ir(CH2CHCH2)(CO)* + 2 CO*, 1.50 eV below the given state, which may be short-lived.", "On PET-MAD 45 of 112 starts of Ir(CH2CHCH2)(CO)3* on the clean face broke up, so it may split as it lands. Its state is only the lowest that stayed whole."]}, "run_times": ["a search for a fragment's layers with the learned potential PET-MAD (163 atoms): 3,599 s on 16 vCPUs (AMD EPYC).", "anneals by molecular dynamics, and relaxations with a learned potential, and not DFT (130 atoms): 64 s on one shared H100.", "relaxations with a learned potential, and not DFT (130 atoms): 1 s on one shared H100.", "rev-vdW-DF2 relaxation of a slab in our DFT code, 4 runs (130 atoms): 131 to 173 s each on 16 vCPUs (AMD EPYC).", "rev-vdW-DF2 single point on a slab in our DFT code, with a search for lower electronic states, 4 runs (130 to 145 atoms): 123 to 755 s each on 16 vCPUs (AMD EPYC, Intel Xeon).", "a search for a fragment's poses with the learned potential PET-MAD (135 atoms): 3,996 s on 16 vCPUs (Intel Xeon).", "a search for a step's saddles with the learned potential PET-MAD, 2 runs (135 to 145 atoms): 2,915 to 3,843 s each on 16 vCPUs (AMD EPYC, Intel Xeon).", "a search for a fragment's poses among spectators with the learned potential PET-MAD (145 atoms): 2,042 s on 16 vCPUs (Intel Xeon).", "rev-vdW-DF2 search for a saddle and its ends in our DFT code, with the learned potential PET-MAD choosing the steps (145 atoms): 4,952 s on 16 vCPUs (Intel Xeon).", "r²SCAN+rVV10 single point on a slab in our DFT code, with a search for lower electronic states, 2 runs (130 to 145 atoms): 235 to 460 s each on 16 vCPUs (AMD EPYC, Intel Xeon).", "optB88-vdW single point on a slab in our DFT code, with a search for lower electronic states, 2 runs (130 to 145 atoms): 80 to 95 s each on 16 vCPUs (AMD EPYC).", "RPBE single point on a slab in our DFT code, with a search for lower electronic states, 2 runs (130 to 145 atoms): 65 to 129 s each on 16 vCPUs (AMD EPYC).", "rev-vdW-DF2 force constants of an adsorbate by finite differences in our DFT code, 3 runs (145 atoms): 1,389 to 4,228 s each on 16 vCPUs (AMD EPYC, Intel Xeon)."]}